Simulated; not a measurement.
{"property": "binding energies and charge levels of a defect pair", "host": "4H-SiC", "formula": "SiC", "space_group": "P6_3mc", "defect": "Mg on a site of Si next to a vacancy of Si", "symbol": "Mg_Si–v_Si", "method": "The defects' values and the gaps are calculated by DFT, and not measured. The main ones are the hybrid HSE06's, with r²SCAN's beside them where those were obtained. The program is the DFT code (and for some runs version 0.2.0), a plane-wave PAW code, at 420 eV, with one mean-value k-point in each supercell. In every functional the cell is held at r²SCAN's lattice, and the host's sites and the distances between them are r²SCAN's. At each charge r²SCAN relaxed many starts in the small cell (sites, bonds made or broken, spins and random moves), and the best of those in the main cell. HSE06 then relaxed the best few at the charges that might be stable, with further starts where a carrier might settle on one atom. In the main cell the lowest states' energies add r²SCAN's change from that k-point to a 2×2×2 mesh. Charged cells have Kumagai and Oba's correction (Phys. Rev. B 89, 195205), by our own code, with the static permittivity. Band edges are the perfect crystal's in the same functional, a hybrid's from a coarse mesh plus r²SCAN's change to a fine one, and they aren't shifted to the measured gap. As a check of the size, r²SCAN's lowest structures were relaxed again in the large cell. There is no spin–orbit coupling, dispersion term or vibrational energy. Each run's spin is collinear and fixed. Open shells with no net spin were tried only on dangling bonds in a covalent crystal, or where some moments had turned over by themselves. Holes on separate anions were mostly tried only with parallel spins, so their net spin is undecided.", "known_error": "Against 60 measured levels of pairs, most of them in Si and none a deep one in an oxide, this method's HSE06 missed by 0.09 eV on average and by at most 0.42, so close levels or spins may be in the wrong order, and 14 of the 60 came out metastable or at or beyond a band's edge. Against 18 measured binding energies HSE06 missed by 0.21 eV on average and by at most 0.74, nearly always binding too strongly. Other functionals' values weren't checked against measurements. Levels in wide-gap oxides and nitrides are probably less sure, since they move with the share of exact exchange. The large cell moved about 95% of r²SCAN's levels and bindings by 0.09 eV or less, though it tends to move a layered host's further. Searching 61 defects again, with three times the random moves, found a lower state in HSE06 for 5 of them, by 0.2 to 0.5 eV, and at 7 of 183 stable charges.", "definitions": "The two parts are nearest neighbours of their kinds of site, and an interstitial lies beside its partner or on an atom beside it. A binding energy is the separate parts' energy less the pair's, so it's positive where they attract. At a fixed charge the parts share it in the cheapest way that their counted states allow, which may leave a hole (h⁺) or an electron (e⁻) to the crystal. At a given Fermi level each has its own stable charge, and electrons come and go at that level. A neutral defect is the lowest of its neutral state and its charged ones with their carriers given to the crystal, at the band's edge or self-trapped. Each charge has the lowest sites, shape and spin that were found for it, so a level may join states on unlike sites. Levels are thermodynamic. Stable charges, structures and unlabelled values are HSE06's. A level at or just beyond an edge is of a localised state, and may lie inside the real gap, above all where HSE06's is too narrow. Another functional's values are for the same charges, from its own valence band, and may lie outside its own gap. They're left out where no such state was obtained in it, or its lowest isn't counted. A state isn't counted if a carrier has over 30% of its weight spread on the far half of the atoms, so shallow, hydrogen-like levels are missing, and such a donor or acceptor shows as charged across the gap. Nor is one in which the host breaks down at an extreme charge, by joining its anions with more holes than the parts bring or by further atoms leaving their sites, though most that have a milder charge's shape do count, as do most pairs with v_O at +2. Such states weren't searched in full. A state's energy is its cell's less the perfect cell's, with its electrons exchanged at the valence band's top and no reservoir for its atoms. Its nearest atoms are in Å from its middle. An atom's moment is the spin in its share of the cell, which can be a neighbour's dangling bond's. A small v is a vacancy.", "notes_with_values_in_HSE06_unless_they_name_another_method": ["Some of these results are doubtful; see the notes after them."], "band_gap_eV": {"HSE06": 3.14, "r2SCAN": 2.6}, "binding_energies": {"at_fixed_charge": [{"reaction": "Mg_Si(+1) + v_Si(0) → Mg_Si–v_Si(+1)", "binding_eV": {"HSE06": 1.21, "r2SCAN": 0.65, "r2SCAN_in_the_large_cell": 0.61}}, {"reaction": "Mg_Si(0) + v_Si(0) → Mg_Si–v_Si(0)", "binding_eV": {"HSE06": 1.21}}, {"reaction": "Mg_Si(-1) + v_Si(0) → Mg_Si–v_Si(-1)", "binding_eV": {"HSE06": 0.37}}, {"reaction": "Mg_Si(-2) + v_Si(0) → Mg_Si–v_Si(-2)", "binding_eV": {"HSE06": -0.18, "r2SCAN": -0.19, "r2SCAN_in_the_large_cell": -0.17}}, {"reaction": "Mg_Si(-2) + v_Si(-1) → Mg_Si–v_Si(-3)", "binding_eV": {"HSE06": -1.04, "r2SCAN": -1.04, "r2SCAN_in_the_large_cell": -1.01}}, {"reaction": "Mg_Si(-2) + v_Si(-2) → Mg_Si–v_Si(-4)", "binding_eV": {"HSE06": -1.61, "r2SCAN": -1.64, "r2SCAN_in_the_large_cell": -1.63}}], "by_fermi_level_in_HSE06": [{"fermi_level": "the valence band's top", "reaction": "Mg_Si(+1) + v_Si(0) → Mg_Si–v_Si(+1)", "doubt": "Undecided, since in HSE06 it would move by -0.7 eV with the rearranged states that aren't counted.", "binding_eV": {"HSE06": 1.21}}, {"fermi_level": "mid-gap", "reaction": "Mg_Si(-2) + v_Si(-1) → Mg_Si–v_Si(-1) + 2 e⁻", "binding_eV": {"HSE06": -0.32}}, {"fermi_level": "the conduction band's bottom", "reaction": "Mg_Si(-2) + v_Si(-4) → Mg_Si–v_Si(-4) + 2 e⁻", "binding_eV": {"HSE06": -2.09}}], "between_neutral_defects_in_HSE06": {"binding_eV": {"HSE06": 1.21}, "with_their_carriers_in_the_crystal": []}}, "stable_charges_in_HSE06": [1, 0, -1, -2, -3, -4], "charge_transition_levels": [{"transition": "(+1/0)", "above_valence_band_eV": {"HSE06": 0.33}, "below_conduction_band_in_HSE06_eV": 2.81}, {"transition": "(0/-1)", "above_valence_band_eV": {"HSE06": 1.52}, "below_conduction_band_in_HSE06_eV": 1.62}, {"transition": "(-1/-2)", "above_valence_band_eV": {"HSE06": 1.71}, "below_conduction_band_in_HSE06_eV": 1.43}, {"transition": "(-2/-3)", "above_valence_band_eV": {"HSE06": 2.16, "r2SCAN": 1.76, "r2SCAN_in_the_large_cell": 1.75}, "below_conduction_band_in_HSE06_eV": 0.98}, {"transition": "(-3/-4)", "above_valence_band_eV": {"HSE06": 3.0, "r2SCAN": 2.63, "r2SCAN_in_the_large_cell": 2.64}, "below_conduction_band_in_HSE06_eV": 0.14}], "levels_at_or_just_beyond_an_edge_in_HSE06": [{"transition": "(+2/+1)", "above_valence_band_eV": {"HSE06": 0.0, "r2SCAN": -0.26, "r2SCAN_in_the_large_cell": -0.14}, "below_conduction_band_in_HSE06_eV": 3.14}], "parts_alone": {"Mg_Si": {"stable_charges_in_HSE06": [1, 0, -1, -2], "charge_transition_levels": [{"transition": "(+1/0)", "above_valence_band_eV": {"HSE06": 0.32, "r2SCAN": 0.02, "r2SCAN_in_the_large_cell": 0.07}, "below_conduction_band_in_HSE06_eV": 2.82}, {"transition": "(0/-1)", "above_valence_band_eV": {"HSE06": 0.69, "r2SCAN": 0.43, "r2SCAN_in_the_large_cell": 0.44}, "below_conduction_band_in_HSE06_eV": 2.45}, {"transition": "(-1/-2)", "above_valence_band_eV": {"HSE06": 1.15, "r2SCAN": 0.88, "r2SCAN_in_the_large_cell": 0.84}, "below_conduction_band_in_HSE06_eV": 1.99}]}, "v_Si": {"stable_charges_in_HSE06": [0, -1, -2, -3, -4], "charge_transition_levels": [{"transition": "(0/-1)", "above_valence_band_eV": {"HSE06": 1.3, "r2SCAN": 0.9, "r2SCAN_in_the_large_cell": 0.9}, "below_conduction_band_in_HSE06_eV": 1.84}, {"transition": "(-1/-2)", "above_valence_band_eV": {"HSE06": 2.42, "r2SCAN": 2.03, "r2SCAN_in_the_large_cell": 2.03}, "below_conduction_band_in_HSE06_eV": 0.72}, {"transition": "(-2/-3)", "above_valence_band_eV": {"HSE06": 2.69, "r2SCAN": 2.34, "r2SCAN_in_the_large_cell": 2.35}, "below_conduction_band_in_HSE06_eV": 0.45}, {"transition": "(-3/-4)", "above_valence_band_eV": {"HSE06": 3.11, "r2SCAN": 2.77, "r2SCAN_in_the_large_cell": 2.73}, "below_conduction_band_in_HSE06_eV": 0.03}], "levels_at_or_just_beyond_an_edge_in_HSE06": [{"transition": "(+1/0)", "above_valence_band_eV": {"HSE06": 0.0, "r2SCAN": -0.17}, "below_conduction_band_in_HSE06_eV": 3.14}]}}, "states": [{"method": "HSE06, with r²SCAN's change to the finer mesh in its energy", "charge": 3, "stable_for_fermi_levels_eV": null, "net_spin_μB": 3, "structure": "One Mg lies 0.39 Å from a 4-fold site of Si, with 4 C at 2.16 to 2.36 Å. A 4-fold site of Si is empty, 2.75 Å from the Mg. Of the host's other atoms, these have drawn together: C–C from 3.08 to 1.40 Å. Of the host's other atoms, these have drawn apart: Si–C from 1.88 to 3.16 Å. Its largest moments, in μB, are 0.71 on C, 0.49 on C, 0.48 on C, 0.36 on C and 0.10 on Mg.", "energy_eV": {"HSE06": -639.102}, "of_which_Kumagai_Oba_correction_eV": 0.946}, {"method": "HSE06, with r²SCAN's change to the finer mesh in its energy", "charge": 2, "stable_for_fermi_levels_eV": null, "net_spin_μB": 2, "structure": "One Mg lies 0.43 Å from a 4-fold site of Si, with 4 C at 2.16 to 2.33 Å. A 4-fold site of Si is empty, 2.70 Å from the Mg. Of the host's other atoms, these have drawn together: C–C from 3.08 to 1.39 Å. Of the host's other atoms, these have drawn apart: Si–C from 1.88 to 3.18 Å. Its largest moments, in μB, are -0.71 on C, 0.70 on C, 0.45 on C, 0.44 on C and 0.44 on C. With opposed moments it may be a broken-symmetry stand-in, in which case the true spin state and the gaps to other spins may differ.", "energy_eV": {"HSE06": -639.797}, "of_which_Kumagai_Oba_correction_eV": 0.351}, {"method": "HSE06, with r²SCAN's change to the finer mesh in its energy", "charge": 1, "stable_for_fermi_levels_eV": [0.0, 0.33], "net_spin_μB": 1, "structure": "One Mg lies on a 4-fold site of Si, with 4 C at 2.10 to 2.48 Å. A 4-fold site of Si is empty, 2.85 Å from the Mg. Of the host's other atoms, these have drawn together: C–C from 3.08 to 1.39 Å. Of the host's other atoms, these have drawn apart: C–Si from 1.88 to 3.16 Å. Its largest moments, in μB, are 0.73 on C, 0.73 on C and -0.52 on C. With opposed moments it may be a broken-symmetry stand-in, in which case the true spin state and the gaps to other spins may differ.", "energy_eV": {"HSE06": -639.795}, "of_which_Kumagai_Oba_correction_eV": 0.023, "nearest_atoms": ["Mg 0.67 -1.26 -0.05", "C -2.02 1.23 -0.81", "C -1.31 0.03 -0.79", "C 0.86 -1.37 2.05", "C 1.05 2.25 -0.67", "C 0.87 -3.29 -0.65", "C -0.67 1.26 2.18", "C 2.59 -0.41 -0.65"], "next_state_found": {"method": "HSE06, with r²SCAN's change to the finer mesh in its energy", "higher_by_eV": {"HSE06": 0.06}, "net_spin_μB": 3, "structure": "One Mg lies on a 4-fold site of Si, with 4 C at 2.10 to 2.49 Å. A 4-fold site of Si is empty, 2.85 Å from the Mg. Of the host's other atoms, these have drawn together: C–C from 3.08 to 1.39 Å. Of the host's other atoms, these have drawn apart: Si–C from 1.88 to 3.16 Å. Its largest moments, in μB, are 0.74 on C, 0.73 on C and 0.53 on C."}}, {"method": "HSE06, with r²SCAN's change to the finer mesh in its energy", "charge": 0, "stable_for_fermi_levels_eV": [0.33, 1.52], "net_spin_μB": 0, "structure": "One Mg lies on a 4-fold site of Si, with 4 C at 2.07 to 2.61 Å. A 4-fold site of Si is empty, 2.94 Å from the Mg. Of the host's other atoms, these have drawn together: C–C from 3.08 to 1.39 Å. Of the host's other atoms, these have drawn apart: C–Si from 1.88 to 3.15 Å. Its largest moments, in μB, are 0.72 on C and -0.71 on C. With opposed moments it may be a broken-symmetry stand-in, in which case the true spin state and the gaps to other spins may differ.", "energy_eV": {"HSE06": -639.469}, "of_which_Kumagai_Oba_correction_eV": 0, "nearest_atoms": ["Mg 0.72 -1.28 -0.03", "C -2.08 1.26 -0.82", "C -1.38 0.06 -0.82", "C 2.49 -0.40 -0.66", "C 0.79 -1.37 2.06", "C 1.01 2.27 -0.68", "C 0.80 -3.31 -0.66", "C -0.72 1.29 2.16"], "next_state_found": {"method": "HSE06, with r²SCAN's change to the finer mesh in its energy", "higher_by_eV": {"HSE06": 0.04}, "net_spin_μB": 2, "structure": "One Mg lies on a 4-fold site of Si, with 4 C at 2.07 to 2.61 Å. A 4-fold site of Si is empty, 2.94 Å from the Mg. Of the host's other atoms, these have drawn together: C–C from 3.08 to 1.39 Å. Of the host's other atoms, these have drawn apart: C–Si from 1.88 to 3.15 Å. Its largest moments, in μB, are 0.74 on C and 0.73 on C."}}, {"method": "HSE06, with r²SCAN's change to the finer mesh in its energy", "charge": -1, "stable_for_fermi_levels_eV": [1.52, 1.71], "net_spin_μB": 1, "structure": "One C lies between the sites, with 1 C at 1.67 Å and 2 Si at 1.98 to 2.00 Å. One Mg lies on a 4-fold site of Si, with 3 C at 2.07 to 2.13 Å. A 4-fold site of Si is empty, 1.36 Å from the C and 2.99 Å from the Mg. A 4-fold site of C is empty, 1.00 Å from the C and 1.79 Å from the Mg. The two empty sites are 1.88 Å apart. Those two atoms are 2.73 Å apart. Its largest moments, in μB, are 0.70 on C, 0.70 on C and -0.60 on C. With opposed moments it may be a broken-symmetry stand-in, in which case the true spin state and the gaps to other spins may differ.", "energy_eV": {"HSE06": -637.949}, "of_which_Kumagai_Oba_correction_eV": 0.285, "nearest_atoms": ["C -0.84 0.35 -0.36", "Mg 1.27 -1.25 0.29", "C -1.65 1.81 -0.37", "Si -0.28 -0.27 -2.18", "Si -1.85 -1.19 0.39", "C 3.02 -0.34 -0.34", "C 1.30 -1.32 2.38", "C 1.52 2.31 -0.37", "C 1.34 -3.28 -0.33", "C -0.21 1.32 2.48"], "next_state_found": {"method": "HSE06, with r²SCAN's change to the finer mesh in its energy", "higher_by_eV": {"HSE06": 0.1}, "net_spin_μB": 3, "structure": "One Mg lies on a 4-fold site of Si, with 4 C at 2.07 to 2.68 Å. A 4-fold site of Si is empty, 2.96 Å from the Mg. Of the host's other atoms, these have drawn together: C–C from 3.08 to 1.61 Å. Its largest moments, in μB, are 0.74 on C, 0.73 on C, 0.62 on C and 0.11 on C."}}, {"method": "HSE06, with r²SCAN's change to the finer mesh in its energy", "charge": -2, "stable_for_fermi_levels_eV": [1.71, 2.16], "net_spin_μB": 2, "structure": "One Mg lies on a 4-fold site of Si, with 4 C at 2.07 to 2.13 Å. A 4-fold site of Si is empty, 3.02 Å from the Mg. Its largest moments, in μB, are 0.72 on C, 0.71 on C, 0.63 on C and -0.47 on C. With opposed moments it may be a broken-symmetry stand-in, in which case the true spin state and the gaps to other spins may differ.", "energy_eV": {"HSE06": -636.243}, "of_which_Kumagai_Oba_correction_eV": 0.943, "nearest_atoms": ["Mg 0.73 0.42 -1.25", "C 0.89 0.51 0.83", "C -0.70 -0.41 3.30", "C -0.91 1.45 -1.98", "C 0.80 -1.52 -1.98", "C -0.73 -2.40 0.53", "C -2.45 0.57 0.53", "C 2.48 1.43 -1.94"], "next_state_found": {"method": "HSE06, with r²SCAN's change to the finer mesh in its energy", "higher_by_eV": {"HSE06": 0.04}, "net_spin_μB": 2, "structure": "One Mg lies on a 4-fold site of Si, with 4 C at 2.07 to 2.14 Å. A 4-fold site of Si is empty, 2.99 Å from the Mg. Its largest moments, in μB, are 0.70 on C, 0.70 on C, 0.58 on C and -0.43 on C. With opposed moments it may be a broken-symmetry stand-in, in which case the true spin state and the gaps to other spins may differ."}}, {"method": "HSE06, with r²SCAN's change to the finer mesh in its energy", "charge": -3, "stable_for_fermi_levels_eV": [2.16, 3.0], "net_spin_μB": 3, "structure": "One Mg lies on a 4-fold site of Si, with 4 C at 2.06 to 2.12 Å. A 4-fold site of Si is empty, 3.03 Å from the Mg. Its largest moments, in μB, are 0.68 on C, 0.62 on C, 0.62 on C and 0.47 on C.", "energy_eV": {"HSE06": -634.087}, "of_which_Kumagai_Oba_correction_eV": 1.903, "nearest_atoms": ["Mg 0.00 -0.86 -1.25", "C 0.00 -1.04 0.80", "C 0.00 0.85 3.26", "C -1.68 1.83 0.55", "C 1.69 1.84 0.55", "C -1.71 0.07 -1.98", "C 1.72 0.07 -1.97", "C 0.00 -2.86 -1.96"], "next_state_found": {"method": "HSE06, with r²SCAN's change to the finer mesh in its energy", "higher_by_eV": {"HSE06": 0.07}, "net_spin_μB": 3, "structure": "One Mg lies on a 4-fold site of Si, with 4 C at 2.05 to 2.12 Å. A 4-fold site of Si is empty, 3.01 Å from the Mg. Its largest moments, in μB, are 0.70 on C, 0.61 on C, 0.59 on C and 0.47 on C."}}, {"method": "HSE06, with r²SCAN's change to the finer mesh in its energy", "charge": -4, "stable_for_fermi_levels_eV": [3.0, 3.14], "net_spin_μB": 2, "structure": "One Mg lies on a 4-fold site of Si, with 4 C at 2.04 to 2.13 Å. A 4-fold site of Si is empty, 2.99 Å from the Mg. Its largest moments, in μB, are 0.70 on C, 0.67 on C and 0.18 on C.", "energy_eV": {"HSE06": -631.089}, "of_which_Kumagai_Oba_correction_eV": 3.118, "nearest_atoms": ["Mg -0.76 -1.29 0.00", "C 0.95 -0.49 -0.77", "C 2.43 2.24 -0.70", "C 0.74 1.28 2.07", "C -2.50 -0.39 -0.71", "C -0.78 -1.37 2.09", "C -0.96 2.27 -0.71", "C -0.77 -3.31 -0.69"], "next_state_found": {"method": "HSE06, with r²SCAN's change to the finer mesh in its energy", "higher_by_eV": {"HSE06": 0.03}, "net_spin_μB": 2, "structure": "One Mg lies on a 4-fold site of Si, with 4 C at 2.03 to 2.15 Å. A 4-fold site of Si is empty, 3.01 Å from the Mg. Its largest moments, in μB, are 0.72 on C, 0.68 on C and 0.11 on C."}}, {"method": "HSE06, with r²SCAN's change to the finer mesh in its energy", "charge": -5, "stable_for_fermi_levels_eV": null, "net_spin_μB": 1, "structure": "One Mg lies on a 4-fold site of Si, with 4 C at 2.03 to 2.15 Å. A 4-fold site of Si is empty, 2.98 Å from the Mg. Its largest moments, in μB, are 0.70 on C.", "energy_eV": {"HSE06": -627.737}, "of_which_Kumagai_Oba_correction_eV": 4.715}], "search": {"charges_tried": [-6, -5, -4, -3, -2, -1, 0, 1, 2, 3, 4], "r2SCAN_relaxations_in_the_small_cell": 651, "r2SCAN_relaxations_in_the_main_cell": 120, "HSE06_relaxations": 47}, "host_crystal": {"lattice": "relaxed in r²SCAN", "primitive_cell_Å": ["3.0775 0.0000 0.0000", "-1.5388 2.6652 0.0000", "0.0000 0.0000 10.0765"], "atoms_Å": ["Si 0.0000 0.0000 10.0762", "Si 0.0000 0.0000 5.0380", "Si 0.0000 1.7768 2.5194", "Si 1.5388 0.8884 7.5577", "C 0.0000 0.0000 1.8885", "C 0.0000 0.0000 6.9268", "C 0.0000 1.7768 4.4143", "C 1.5388 0.8884 9.4526"], "static_permittivity_in_r2SCAN_xx_yy_zz": [9.7, 9.7, 10.4], "supercells": {"small": {"atoms": 96, "nearest_image_Å": 10.7}, "main": {"atoms": 160, "nearest_image_Å": 12.3, "matrix": [[0, 4, 0], [2, -1, -1], [-5, -2, 0]], "k_point": [0.188, 0.145, 0.25]}, "large": {"atoms": 320, "nearest_image_Å": 15.9}}}, "notes_on_the_results": {"notes_with_values_in_HSE06_unless_they_name_another_method": ["Mg_Si–v_Si(+2) is metastable: in r²SCAN the same atoms are 4.15 eV lower as another defect, which isn't counted and wasn't itself searched. There: One Mg lies 0.35 Å from a 4-fold site of Si, with 3 C at 2.16 to 2.20 Å. One C lies 0.47 Å from a 4-fold site of Si, with 3 C at 1.53 Å. A 4-fold site of C is empty, 1.54 Å from the Mg and 2.36 Å from the C. Those two atoms are 3.25 Å apart. Its largest moments, in μB, are 0.45 on C, 0.39 on C, 0.38 on C and 0.10 on Mg.", "Mg_Si–v_Si(+2) has another spin within 0.1 eV, so its spin is undecided.", "Mg_Si–v_Si(+1) has another spin within 0.1 eV, so its spin is undecided.", "Mg_Si–v_Si(0) is metastable: in r²SCAN the same atoms are 4.23 eV lower as another defect, which isn't counted and wasn't itself searched. There: One C lies 0.47 Å from a 4-fold site of Si, with 3 C at 1.53 Å. One Mg lies on a 4-fold site of Si, with 3 C at 2.09 to 2.11 Å. A 4-fold site of C is empty, 2.35 Å from the C and 1.73 Å from the Mg. Those two atoms are 3.38 Å apart.", "Mg_Si–v_Si(0) has another spin within 0.1 eV, so its spin is undecided.", "Mg_Si–v_Si(-1) is metastable: in r²SCAN the same atoms are 3.50 eV lower as another defect, which isn't counted and wasn't itself searched. There: One C lies 0.44 Å from a 4-fold site of Si, with 3 C at 1.58 Å. One Mg lies on a 4-fold site of Si, with 3 C at 2.09 to 2.11 Å. A 4-fold site of C is empty, 2.32 Å from the C and 1.71 Å from the Mg. Those two atoms are 3.32 Å apart. Its largest moments, in μB, are 0.60 on C.", "Mg_Si–v_Si(-1) has more of the host's atoms off their sites than at -2, so its further carriers may be held by the rearranged host as much as by the defect.", "Mg_Si–v_Si(-2) is metastable: in r²SCAN the same atoms are 1.89 eV lower as another defect, which isn't counted and wasn't itself searched. There: One C lies 0.35 Å from a 4-fold site of Si, with 3 C at 1.61 to 1.62 Å. One Mg lies on a 4-fold site of Si, with 3 C at 2.10 to 2.17 Å. A 4-fold site of C is empty, 2.24 Å from the C and 1.64 Å from the Mg. Those two atoms are 3.12 Å apart.", "Mg_Si–v_Si(-2) has another spin within 0.1 eV, so its spin is undecided.", "Mg_Si–v_Si(-3) is metastable: in r²SCAN the same atoms are 0.46 eV lower as another defect, which isn't counted and wasn't itself searched. There: One C lies 0.68 Å from a 4-fold site of Si, with 3 C at 1.60 to 1.61 Å. One Mg lies 0.33 Å from a 4-fold site of Si, with 3 C at 2.14 to 2.17 Å and 2 Si at 2.76 to 2.77 Å. A 4-fold site of C is empty, 2.57 Å from the C and 1.56 Å from the Mg. Those two atoms are 3.40 Å apart. Its largest moments, in μB, are 0.26 on Si and 0.26 on Si.", "Mg_Si–v_Si(-4) has another spin within 0.1 eV, so its spin is undecided.", "Mg_Si–v_Si(-4) has a charge correction of 3.1 eV, so its energy is less sure.", "In r²SCAN, at some Fermi levels, the atoms of Mg_Si–v_Si are lower as another defect of charge 0, which isn't counted. There: One C lies 0.47 Å from a 4-fold site of Si, with 3 C at 1.53 Å. One Mg lies on a 4-fold site of Si, with 3 C at 2.09 to 2.11 Å. A 4-fold site of C is empty, 2.35 Å from the C and 1.73 Å from the Mg. Those two atoms are 3.38 Å apart.", "v_Si(+1) is metastable: in r²SCAN the same atoms are 1.97 eV lower as another defect, which isn't counted and wasn't itself searched. There: One C lies 0.46 Å from a 4-fold site of Si, with 3 C at 1.57 to 1.58 Å. A 4-fold site of C is empty, 2.35 Å from the C. Its largest moments, in μB, are 0.59 on C.", "v_Si(0) has another spin within 0.1 eV, so its spin is undecided.", "v_Si(-4) has a charge correction of 3.2 eV, so its energy is less sure.", "In r²SCAN, at some Fermi levels, the atoms of v_Si are lower as another defect of charge +2, which isn't counted. There: One C lies 0.48 Å from a 4-fold site of Si, with 3 C at 1.53 to 1.54 Å. A 4-fold site of C is empty, 2.36 Å from the C.", "v_Si(+3) has a state in which atoms of the host have joined or left their sites to take the further holes, which isn't counted. It would lie under the less positive charges for a Fermi level below 0.23 eV."]}, "run_times": ["search of many r²SCAN relaxations, four at a time, in the small cell, 16 runs (95 to 96 atoms): 590 to 1,966 s each on 16 vCPUs (AMD EPYC, Intel Xeon).", "r²SCAN relaxation, in the main cell, 121 runs: 28 to 167 s each on 8 vCPUs (AMD EPYC, Intel Xeon).", "HSE06 band edges, in the primitive cell (8 atoms): 8 s on 32 vCPUs (AMD EPYC).", "r²SCAN band edges, in the primitive cell, 2 runs (8 atoms): 6 to 10 s each on 32 vCPUs (AMD EPYC).", "HSE06 relaxation, in the main cell, 48 runs: 5 to 16 s each on one H100.", "r²SCAN single point, in the main cell on 2×2×2 k-points, 51 runs: 35 to 193 s each on 16 vCPUs (AMD EPYC, Intel Xeon).", "r²SCAN single point, in the main cell, 23 runs: 37 to 65 s each on 8 vCPUs (AMD EPYC).", "r²SCAN relaxation, in the large cell: 31 s on 32 vCPUs (AMD EPYC).", "r²SCAN relaxation, in the large cell, 8 runs: 6 to 8 s each on one H100."]}